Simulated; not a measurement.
{"formula": "MgHg2S3", "space_group": "Cmc2_1", "property": "point defect", "of": {"defect": "interstitial Hg"}, "method": {"name": "HSE06 supercell at one k-point, with the atoms held where r²SCAN+rVV10 left them after a search in PBEsol, and corrected for its size", "program": "VASP 6.6.1, with our DFT code for the band gap and the permittivities, and pydefect 0.10.1 for the correction"}, "notes": ["Charges from +2 to 0 were calculated, in a supercell of 48 atoms whose images lie 9.8 Å apart. There, at one mean-value k-point, away from Γ, VASP relaxed eight defect structures with PBEsol, and then, with r²SCAN+rVV10, the best at each charge that the defect held. A relaxation stops, often at its first step in the second functional, once it is predicted to gain under 4 meV more in the first or 8 meV in the second, and that gain is counted. One that runs out of steps may have up to 50 meV left. The size correction (after Kumagai and Oba) uses a static permittivity of 12.3 to 14.3 by axis.", "Only its likeliest places were calculated, so a lower one may have been missed. Only the nearest neighbours are listed, so longer bonds may be left out.", "A shallow level's depth isn't the hybrid's own, since the model takes its mass and permittivity from the study in r²SCAN.", "The remaining notes are on the crystal's structure and ground state.", "Without spin–orbit coupling, a narrow gap in r²SCAN+rVV10 of a compound of Sb, Te, Hg or Tl can be too wide as well as too narrow."], "caution": "Some of these results are doubtful; see the notes after them.", "values": {"host_band_gap_eV": 1.75, "stable_charges": [2, 1, 0], "further_charges_may_be_stable": true, "transition_levels": [{"charges": "+2/+1", "above_valence_band_eV": 1.7, "below_conduction_band_eV": 0.05, "kind": "shallow donor"}, {"charges": "+1/0", "above_valence_band_eV": 1.74, "below_conduction_band_eV": 0.01, "kind": "shallow donor"}]}, "structure": {"cell": {"a": 12.297, "b": 7.113, "c": 6.719}, "sites": [["Mg", "4a", 0, 0.1656, 0], ["Hg", "8b", 0.1652, 0.3282, 0.4989], ["S", "4a", 0, 0.1514, 0.3625], ["S", "8b", 0.1608, 0.3306, 0.8799]], "relaxed_in": "r²SCAN+rVV10", "starting_structure": "a calculated one from the Alexandria database"}, "ground_state": {"method": "r²SCAN+rVV10", "program": "our DFT code", "energy_above_hull_meV_per_atom": 53, "magnetic_order": "none"}, "notes_on_the_results": {"notes": ["VASP then ran HSE06 on three of the defect's structures and on the perfect cell, with the atoms held. Those are the states that were stable in r²SCAN or might become so, and the hybrid hasn't tested any other charge. The valence-band top is the perfect cell's highest level, moved by r²SCAN's step from its k-point to the true top, and the gap of 1.8 eV is HSE06's by our DFT code. These values leave out spin–orbit coupling, which narrows the ground state's gap by 0.03 eV.", "As the Fermi level rises through the gap, the defect's charge goes from +2 to +1, then 0. (+2/+1) is shallow: no deeper state of its electron was found, and a hydrogen-like model with a calculated band mass of 0.16 free-electron masses binds it by roughly 0.052 eV. (+1/0) is shallow: no deeper state of its electron was found, and a hydrogen-like model with a calculated band mass of 0.16 free-electron masses binds it by roughly 0.013 eV. No negative state was found to be stable in the gap.", "Counting from the valence-band top, the study from r²SCAN+rVV10's energies, in the same gap, has (+2/0) at 1.69 eV.", "At a charge of +2, it has 2 S at 2.35 Å, and one Hg atom has moved 1.5 Å away from it.", "No run was made at a negative charge, since the search stops where PBEsol shows no level of the defect's own for more electrons, so such a state isn't ruled out."], "on_the_method": {"known_error": "This sort of defect wasn't checked systematically, but donors' levels deeper than 0.1 eV were 0.3 eV from measured ones on average, and anion vacancies' 0.5 eV."}}, "run_times": {"this_property": ["Our DFT code, r²SCAN single point, 2 runs (12 atoms): 12 s (36 k-points) and 14 s (128 k-points) on 4 vCPUs (AMD EPYC).", "Our DFT code, r²SCAN single point with band energies, 2 runs (12 atoms, 36 k-points): 11 s (bands at 4 k-points) and 29 s (bands at 57 k-points) on 4 vCPUs (AMD EPYC).", "Our DFT code, HSE06 single point (12 atoms, 64 k-points): 79 s on 16 vCPUs (AMD EPYC).", "Our DFT code, r²SCAN single point with band energies (12 atoms, 64 k-points, bands at 4 k-points): 18 s on 4 vCPUs (AMD EPYC).", "Our DFT code, r²SCAN DFPT Γ-point phonons, permittivity and Born charges with their ground state (12 atoms, 96 k-points, 288-point k-mesh for the density and further k-points of its own for the field's response): 2.7 min on 16 vCPUs (AMD EPYC).", "pydefect, finite-size charge corrections, 14 runs: 2 to 4 s each on 4 vCPUs, summing to 35 s.", "Its runs, timed or not, include those on the perfect crystal, and the semilocal search for the defect's structures."]}}